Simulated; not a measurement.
{"series": "A metal's adatom takes a ligand from the terrace and desorbs (the element that it takes: Cl; the atoms of that element that it already has: 0; its other ligands, which are O atoms: 2; the atoms of that element on the cell's terrace: 1)", "what_changes": "the metal and its face", "about": "These values are gathered from the members' own records, and the series may have further members that aren't given here. A pair of members is compared in the methods that have both. The methods disagree on it if two put it in opposite orders, each by more than any stated margin, and it's otherwise too close to tell if one is within that margin. Signs are counted likewise. A percentage is null where the mean size is within the margin. Agreement between methods doesn't show that they're right.", "quantities": [{"quantity": "the barrier to the ligand's uptake, from the lowest earlier minimum, in eV", "methods_and_checks": [{"for": ["Mo on Mo(110)", "Ru on Ru(0001)", "W on W(110)"], "about": "Plane-wave PAW DFT on slabs in the DFT code, with no zero-point terms. A learned potential proposed the structures, r²SCAN+rVV10 converged them, and any other method is a single point on those. This sort of step hasn't been checked against measurements. In a related check of 14 measured bonds of H, O, Cl and I atoms to metals, r²SCAN+rVV10 overbound by a mean 12% (28% in the four with a halogen), where RPBE erred by 5%. RPBE has no dispersion term, so can put a state that dispersion binds, as it does a large adsorbed molecule, far too high. The methods' agreement is therefore also counted without it. Each member's path starts from just one arrangement. So a difference of several tenths of an eV, or as much as a barrier itself, may only reflect the side from which the ligand comes, or a missed path."}, {"for": ["Ru on Ru(10-10)"], "about": "Plane-wave PAW DFT on slabs in the DFT code, with no zero-point terms. A learned potential proposed the structures, r²SCAN+rVV10 converged them, and any other method is a single point on those. This sort of step hasn't been checked against measurements. In a related check of 14 measured bonds of H, O, Cl and I atoms to metals, r²SCAN+rVV10 overbound by a mean 12% (28% in the four with a halogen), where RPBE erred by 5%. The methods' agreement is therefore also counted without them. Each member's path starts from just one arrangement. So a difference of several tenths of an eV, or as much as a barrier itself, may only reflect the side from which the ligand comes, or a missed path."}], "members": [{"member": "Mo on Mo(110)", "note": "The path rises with no saddle. One of its adsorbed product's ligands still sits in a hollow of the terrace."}, {"member": "Ru on Ru(0001)", "note": "Its own record lists a doubt. It counts from a form of the surface 0.11 eV below the prepared one. The barrier counts from before a move of 2.7 Å to the path's start, whose own saddle wasn't located. Its path ends 0.32 eV above the lowest adsorbed product found. ", "r²SCAN+rVV10": 1.16, "rev-vdW-DF2": 1.13}, {"member": "Ru on Ru(10-10)", "note": "Its own record lists a doubt.", "r²SCAN+rVV10": 0.53, "rev-vdW-DF2": 0.53, "RPBE": 0.5}, {"member": "W on W(110)", "note": "Its own record lists a doubt. One of its adsorbed product's ligands still sits in a hollow of the terrace. The barrier counts from before a move of 3.2 Å to the path's start, whose own saddle wasn't located. Its path ends 0.18 eV above the lowest adsorbed product found. ", "r²SCAN+rVV10": 0.96, "rev-vdW-DF2": 0.94, "RPBE": 1.06}]}, {"quantity": "the reaction energy of the ligand's uptake, to the lowest adsorbed product found, in eV", "methods_and_checks": [{"for": ["Mo on Mo(110)", "Ru on Ru(0001)", "W on W(110)"], "about": "Plane-wave PAW DFT on slabs in the DFT code, with no zero-point terms. A learned potential proposed the structures, r²SCAN+rVV10 converged them, and any other method is a single point on those. This sort of step hasn't been checked against measurements. In a related check of 14 measured bonds of H, O, Cl and I atoms to metals, r²SCAN+rVV10 overbound by a mean 12% (28% in the four with a halogen), where RPBE erred by 5%. RPBE has no dispersion term, so can put a state that dispersion binds, as it does a large adsorbed molecule, far too high. The methods' agreement is therefore also counted without it."}, {"for": ["Ru on Ru(10-10)"], "about": "Plane-wave PAW DFT on slabs in the DFT code, with no zero-point terms. A learned potential proposed the structures, r²SCAN+rVV10 converged them, and any other method is a single point on those. This sort of step hasn't been checked against measurements. In a related check of 14 measured bonds of H, O, Cl and I atoms to metals, r²SCAN+rVV10 overbound by a mean 12% (28% in the four with a halogen), where RPBE erred by 5%. The methods' agreement is therefore also counted without them."}], "members": [{"member": "Mo on Mo(110)", "note": "Its own record lists a doubt. One of its adsorbed product's ligands still sits in a hollow of the terrace.", "r²SCAN+rVV10": 0.53, "rev-vdW-DF2": 0.54, "RPBE": 0.41}, {"member": "Ru on Ru(0001)", "note": "Its own record lists a doubt. It counts from a form of the surface 0.11 eV below the prepared one.", "r²SCAN+rVV10": 0.74, "rev-vdW-DF2": 0.64}, {"member": "Ru on Ru(10-10)", "note": "Its own record lists a doubt.", "r²SCAN+rVV10": 0.47, "rev-vdW-DF2": 0.47, "RPBE": 0.52}, {"member": "W on W(110)", "note": "Its own record lists a doubt. One of its adsorbed product's ligands still sits in a hollow of the terrace.", "r²SCAN+rVV10": 0.51, "rev-vdW-DF2": 0.54, "RPBE": 0.39}]}, {"quantity": "the desorption energy of the lowest adsorbed product found, in eV", "methods_and_checks": [{"for": ["Mo on Mo(110)", "Ru on Ru(0001)", "W on W(110)"], "about": "Plane-wave PAW DFT on slabs in the DFT code, with no zero-point terms. A learned potential proposed the structures, r²SCAN+rVV10 converged them, and any other method is a single point on those. This sort of step hasn't been checked against measurements. In a related check of 14 measured bonds of H, O, Cl and I atoms to metals, r²SCAN+rVV10 overbound by a mean 12% (28% in the four with a halogen), where RPBE erred by 5%. RPBE has no dispersion term, so can put a state that dispersion binds, as it does a large adsorbed molecule, far too high. The methods' agreement is therefore also counted without it."}, {"for": ["Ru on Ru(10-10)"], "about": "Plane-wave PAW DFT on slabs in the DFT code, with no zero-point terms. A learned potential proposed the structures, r²SCAN+rVV10 converged them, and any other method is a single point on those. This sort of step hasn't been checked against measurements. In a related check of 14 measured bonds of H, O, Cl and I atoms to metals, r²SCAN+rVV10 overbound by a mean 12% (28% in the four with a halogen), where RPBE erred by 5%. The methods' agreement is therefore also counted without them."}], "members": [{"member": "Mo on Mo(110)", "note": "Its own record lists a doubt. One of its adsorbed product's ligands still sits in a hollow of the terrace.", "r²SCAN+rVV10": 5.95, "rev-vdW-DF2": 5.51, "RPBE": 3.75}, {"member": "Ru on Ru(0001)", "note": "Its own record lists a doubt.", "r²SCAN+rVV10": 5.0, "rev-vdW-DF2": 4.56, "RPBE": 3.04}, {"member": "Ru on Ru(10-10)", "note": "Its own record lists a doubt.", "r²SCAN+rVV10": 6.74, "rev-vdW-DF2": 6.38, "RPBE": 4.68}, {"member": "W on W(110)", "note": "Its own record lists a doubt. One of its adsorbed product's ligands still sits in a hollow of the terrace.", "r²SCAN+rVV10": 5.75, "rev-vdW-DF2": 5.29, "RPBE": 3.88}], "agreement": {"margin": 0.03, "all methods but RPBE": {"on_each_member's_sign": {"agree": 4, "disagree": 0}, "on_each_pair's_order": {"agree": 6, "disagree": 0}}, "all methods": {"on_each_member's_sign": {"agree": 4, "disagree": 0}, "on_each_pair's_order": {"agree": 5, "disagree": 1}}, "rev-vdW-DF2 against r²SCAN+rVV10": {"on_each_member's_sign": {"agree": 4, "disagree": 0}, "on_each_pair's_order": {"agree": 6, "disagree": 0}, "mean_difference": -0.425, "mean_absolute_difference_as_percent_of_the_mean_size": 7.3, "mean_absolute_difference_in_changes_between_members_as_percent_of_their_mean_size": 5.5}, "RPBE against r²SCAN+rVV10": {"on_each_member's_sign": {"agree": 4, "disagree": 0}, "on_each_pair's_order": {"agree": 5, "disagree": 1}, "mean_difference": -2.02, "mean_absolute_difference_as_percent_of_the_mean_size": 34.5, "mean_absolute_difference_in_changes_between_members_as_percent_of_their_mean_size": 20.1}}}, {"quantity": "the reaction energy, to the product in the gas, in eV", "methods_and_checks": [{"for": ["Mo on Mo(110)", "Ru on Ru(0001)", "W on W(110)"], "about": "Plane-wave PAW DFT on slabs in the DFT code, with no zero-point terms. A learned potential proposed the structures, r²SCAN+rVV10 converged them, and any other method is a single point on those. This sort of step hasn't been checked against measurements. In a related check of 14 measured bonds of H, O, Cl and I atoms to metals, r²SCAN+rVV10 overbound by a mean 12% (28% in the four with a halogen), where RPBE erred by 5%. RPBE has no dispersion term, so can put a state that dispersion binds, as it does a large adsorbed molecule, far too high. The methods' agreement is therefore also counted without it."}, {"for": ["Ru on Ru(10-10)"], "about": "Plane-wave PAW DFT on slabs in the DFT code, with no zero-point terms. A learned potential proposed the structures, r²SCAN+rVV10 converged them, and any other method is a single point on those. This sort of step hasn't been checked against measurements. In a related check of 14 measured bonds of H, O, Cl and I atoms to metals, r²SCAN+rVV10 overbound by a mean 12% (28% in the four with a halogen), where RPBE erred by 5%. The methods' agreement is therefore also counted without them."}], "members": [{"member": "Mo on Mo(110)", "note": "Its own record lists a doubt. One of its adsorbed product's ligands still sits in a hollow of the terrace.", "r²SCAN+rVV10": 6.48, "rev-vdW-DF2": 6.05, "RPBE": 4.17}, {"member": "Ru on Ru(0001)", "note": "Its own record lists a doubt. It counts from a form of the surface 0.11 eV below the prepared one.", "r²SCAN+rVV10": 5.74, "rev-vdW-DF2": 5.2, "RPBE": 3.35}, {"member": "Ru on Ru(10-10)", "note": "Its own record lists a doubt.", "r²SCAN+rVV10": 7.2, "rev-vdW-DF2": 6.85, "RPBE": 5.2}, {"member": "W on W(110)", "note": "Its own record lists a doubt. One of its adsorbed product's ligands still sits in a hollow of the terrace.", "r²SCAN+rVV10": 6.26, "rev-vdW-DF2": 5.83, "RPBE": 4.28}], "agreement": {"margin": 0.03, "all methods but RPBE": {"on_each_member's_sign": {"agree": 4, "disagree": 0}, "on_each_pair's_order": {"agree": 6, "disagree": 0}}, "all methods": {"on_each_member's_sign": {"agree": 4, "disagree": 0}, "on_each_pair's_order": {"agree": 5, "disagree": 1}}, "rev-vdW-DF2 against r²SCAN+rVV10": {"on_each_member's_sign": {"agree": 4, "disagree": 0}, "on_each_pair's_order": {"agree": 6, "disagree": 0}, "mean_difference": -0.438, "mean_absolute_difference_as_percent_of_the_mean_size": 6.8, "mean_absolute_difference_in_changes_between_members_as_percent_of_their_mean_size": 12.4}, "RPBE against r²SCAN+rVV10": {"on_each_member's_sign": {"agree": 4, "disagree": 0}, "on_each_pair's_order": {"agree": 5, "disagree": 1}, "mean_difference": -2.17, "mean_absolute_difference_as_percent_of_the_mean_size": 33.8, "mean_absolute_difference_in_changes_between_members_as_percent_of_their_mean_size": 33.5}}}]}